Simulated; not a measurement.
{"formula": "AgInS2", "space_group": "R-3m", "property": "elastic stiffness", "method": {"name": "r²SCAN, from the stresses under strains of about 1% with the atoms relaxed, at 0 K", "program": "dft", "known_error": "In our tests of r²SCAN on semiconductors and insulators without moments, the bulk modulus was typically 6% from the measured one (167 crystals), and the shear modulus 4%, mostly too high (57)."}, "notes": ["The constants are the independent ones, in Voigt's notation, with x along a and y in the plane of a and b.", "The remaining notes are on the crystal's structure and ground state.", "A crystal with this formula and space group has been made, but this one began from another, predicted structure, and needn't have the same arrangement of atoms.", "r²SCAN puts Cu's and Ag's filled d levels too high, so such a compound's gap is typically 0.6 to 1.1 eV too narrow, and can close."], "caution": "Some of these results are doubtful; see the notes after them.", "structure": {"cell": {"a": 3.852, "c": 22.443}, "sites": [["Ag", "3a", 0, 0, 0], ["In", "3b", 0, 0, 0.5], ["S", "6c", 0, 0, 0.1046]], "relaxed_in": "r²SCAN", "starting_structure": "a calculated one from the Alexandria database"}, "values": {"bulk_modulus_GPa": null, "shear_modulus_GPa": null, "young_modulus_GPa": null, "poisson_ratio": null, "elastically_stable": null, "elastic_constants_GPa": {"C11": 81.7, "C12": 33.5, "C13": 43.3, "C33": 209, "C44": 0.8, "C14": 4.7}, "density_g_per_cm3": 4.96}, "measured": ["Measured on AgInS2 (chalcopyrite, I-42d): density 5 g/cm³ (low-temperature form).", "Measured on AgInS2 (chalcopyrite, I-42d): density 5 g/cm³ (X-ray)."], "ground_state": {"method": "r²SCAN", "program": "dft", "energy_above_hull_meV_per_atom": 43, "magnetic_order": "none"}, "notes_on_the_results": {"notes": ["No moduli are given, since a strain in the proportions ε₁ = −0.1, ε₂ = 0.1, ε₄ = 1 costs too little to tell whether the crystal is mechanically stable.", "The remaining notes are on the crystal's structure and ground state.", "The crystal lies 43 meV per atom above another structure of this formula, a measured one (COD 1509402) in space group I-42d."]}, "run_times": {"this_property": ["r²SCAN relaxation in a fixed cell for the elastic constants, 5 runs (4 atoms, 242 k-points): from 7 s (1 step) to 15 s (3 steps) on 4 vCPUs (AMD EPYC), summing to 62 s."]}}